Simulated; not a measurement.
{"formula": "CaAg8Al4", "space_group": "I4/mmm", "property": "Bader charges", "method": {"name": "r²SCAN, with Bader's analysis of the density", "program": "our DFT code", "known_error": "In our tests on over 100 crystals, our DFT code's and VASP's mean charges of an element differed by 0.01 e in the median, and by about 0.3 e at most, in perchlorates, where our DFT code's match a calculation with all the electrons."}, "notes": ["Sites are numbered by element in the order of the structure's list, and are given only where an element's atoms differ by 0.05 e or more.", "A Bader charge is not an oxidation state: in a salt it's usually smaller, and in an alloy it also counts how the atoms share the space.", "Our own script averages the atoms' charges, and gives any maximum of the density on a bond between two like atoms of a non-metal or metalloid to those atoms.", "Electrons between the atoms, as in an electride, count as an atom's unless the density has a maximum there."], "values": {"mean_charges_e": {"Ca": 1.43, "Ag": -0.64, "Al": 0.91}, "charges_of_unlike_sites_e": {"Ag1": -0.47, "Ag2": -0.8}, "mean_basin_volumes_Å3": {"Ca": 13.9, "Ag": 21.1, "Al": 12.0}}, "structure": {"cell": {"a": 9.285, "c": 5.35}, "sites": [["Ca", "2a", 0, 0, 0], ["Ag", "8i", 0.3441, 0, 0], ["Ag", "8j", 0.2811, 0.5, 0], ["Al", "8f", 0.25, 0.25, 0.25]], "relaxed_in": "r²SCAN", "starting_structure": "a calculated one from the Open Quantum Materials Database"}, "ground_state": {"method": "r²SCAN", "program": "our DFT code", "energy_above_hull_meV_per_atom": 0, "magnetic_order": "none"}, "run_times": {"this_property": ["Our DFT code, r²SCAN single point with Bader charges (13 atoms, 384 k-points): 33 s on 4 vCPUs (AMD EPYC)."]}}